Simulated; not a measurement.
{"formula": "CsCeNb2O7", "space_group": "P4/mmm", "property": "altermagnetism and spin splitting", "method": {"name": "r²SCAN+U (U = 1 eV on Ce)", "program": "dft", "known_error": "Its classing of a given order agreed with a second analysis for all 137 antiferromagnets in our tests, so it is as sure as the calculated order and structure."}, "notes": ["In the calculated order, spins are opposed in all of the Ce–Ce pairs at 3.90 Å and in none at 5.51 Å. The real crystal's pattern can be another.", "The remaining notes are on the crystal's structure and ground state.", "In our tests on UO₂, CeO₂ and CeF₃, the gap in r²SCAN+U was about 1 to 3 eV too narrow (against the measured gaps in Chen and Kaltsoyannis, J. Phys. Chem. C 126, 11426, 2022; Lukens et al., Chemical Science, 2023; and Itoh et al., Journal of Luminescence, 2009).", "r²SCAN+U can choose the wrong magnetic order, or give one to a crystal that really has none."], "structure": {"cell": {"a": 3.899, "c": 11.318}, "sites": [["Cs", "1a", 0, 0, 0], ["Ce", "1b", 0, 0, 0.5], ["Nb", "2h", 0.5, 0.5, 0.3018], ["O", "1d", 0.5, 0.5, 0.5], ["O", "2h", 0.5, 0.5, 0.145], ["O", "4i", 0, 0.5, 0.3392]], "relaxed_in": "r²SCAN+U (U = 1 eV on Ce)", "starting_structure": "a calculated one from the Alexandria database"}, "values": {"is_altermagnet": false, "largest_spin_moment_within_a_sphere_μB": 0.95}, "ground_state": {"method": "r²SCAN+U", "program": "dft", "energy_above_hull_meV_per_atom": 22, "magnetic_order": "antiferromagnetic"}, "notes_on_the_results": {"notes": ["It isn't an altermagnet, since a translation takes one spin's atoms to the other's, which makes the two spins' bands the same at every k-point. None of the orders that were searched is one."]}}